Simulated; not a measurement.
{"formula": "Ba8Rh3RuO16", "space_group": "I4/mmm", "property": "electric field gradients and quadrupole couplings", "method": {"name": "r²SCAN", "program": "dft", "known_error": "In our tests on 74 crystals, none a known magnet or with a U, 83 quadrupole couplings lay typically 10% from the measured ones, but small ones can be far off, and in four salts with nearly degenerate d orbitals Fe's Mössbauer splittings were mostly 1.6 to 3 times too large."}, "notes": ["The gradients are for atoms at rest. Vzz is the tensor's principal value of largest size. A coupling is the size of eQVzz/h, for the isotope's tabulated quadrupole moment Q (Stone, IAEA, INDC(NDS)-0833, 2021). A site's number counts its element's sites in the structure's order.", "The gradients are those of the magnetic state, whose order, uneven filling of the orbitals or slight distortion can give a site a gradient or an asymmetry that the structure's symmetry forbids. Where it makes a site's atoms differ, the largest is given. An NQR line leaves out the hyperfine field of that order, which would split it.", "The remaining notes are on the crystal's structure and ground state.", "Without a U, r²SCAN can turn an insulating oxide or halide with moments into a metal.", "The ground state leaves out spin–orbit coupling, which is strong on Rh and Ru, and can change or remove the moments, and with them the order and any gap.", "r²SCAN can give a metal moments that are too large, or that the real one lacks, and can choose the wrong order."], "caution": "The crystal's structure or ground state is in some doubt; see the notes after the results.", "structure": {"cell": {"a": 5.667, "c": 26.669}, "sites": [["Ba", "4e", 0, 0, 0.1779], ["Ba", "4e", 0, 0, 0.3211], ["Ba", "8g", 0, 0.5, 0.0728], ["Rh", "2a", 0, 0, 0], ["Rh", "4d", 0, 0.5, 0.25], ["Ru", "2b", 0, 0, 0.5], ["O", "4e", 0, 0, 0.0779], ["O", "4e", 0, 0, 0.4251], ["O", "8f", 0.25, 0.25, 0.25], ["O", "8g", 0, 0.5, 0.173], ["O", "8h", 0.255, 0.255, 0]], "relaxed_in": "r²SCAN", "starting_structure": "a guess, made by putting other elements into another crystal's structure, and relaxing or resizing it with learned potentials"}, "values": {"sites": {"Ba1": {"Vzz_1e21_V_per_m2": -0.8, "asymmetry": 0.0, "isotope": "137Ba", "quadrupole_coupling_size_MHz": 4.55, "highest_NQR_line_MHz": 2.28}, "Ba2": {"Vzz_1e21_V_per_m2": 2.15, "asymmetry": 0.0, "isotope": "137Ba", "quadrupole_coupling_size_MHz": 12.3, "highest_NQR_line_MHz": 6.13}, "Ba3": {"Vzz_1e21_V_per_m2": 2.25, "asymmetry": 0.18, "isotope": "137Ba", "quadrupole_coupling_size_MHz": 12.8, "highest_NQR_line_MHz": 6.44}, "Rh1": {"Vzz_1e21_V_per_m2": -9.87, "asymmetry": 0.0}, "Rh2": {"Vzz_1e21_V_per_m2": -6.36, "asymmetry": 0.0}, "Ru": {"Vzz_1e21_V_per_m2": -5.37, "asymmetry": 0.0, "isotope": "101Ru", "quadrupole_coupling_size_MHz": 59.8, "highest_NQR_line_MHz": 17.9}, "O1": {"Vzz_1e21_V_per_m2": 9.24, "asymmetry": 0.0, "Vzz_axis": "along c (towards a neighbouring Rh)", "isotope": "17O", "quadrupole_coupling_size_MHz": 5.72, "highest_NQR_line_MHz": 1.72}, "O2": {"Vzz_1e21_V_per_m2": 7.02, "asymmetry": 0.0, "Vzz_axis": "along c (towards a neighbouring Ru)", "isotope": "17O", "quadrupole_coupling_size_MHz": 4.34, "highest_NQR_line_MHz": 1.3}, "O3": {"Vzz_1e21_V_per_m2": 14.3, "asymmetry": 0.09, "Vzz_axis": "at right angles to c (towards a neighbouring Rh)", "isotope": "17O", "quadrupole_coupling_size_MHz": 8.86, "highest_NQR_line_MHz": 2.65}, "O4": {"Vzz_1e21_V_per_m2": 9.63, "asymmetry": 0.03, "Vzz_axis": "along c (towards a neighbouring Rh)", "isotope": "17O", "quadrupole_coupling_size_MHz": 5.96, "highest_NQR_line_MHz": 1.79}, "O5": {"Vzz_1e21_V_per_m2": 12.6, "asymmetry": 0.06, "Vzz_axis": "at right angles to c (along its bonds to Rh and Ru)", "isotope": "17O", "quadrupole_coupling_size_MHz": 7.78, "highest_NQR_line_MHz": 2.33}}}, "ground_state": {"method": "r²SCAN", "program": "dft", "energy_above_hull_meV_per_atom": 0, "magnetic_order": "ferromagnetic", "kind_of_order_is_decided_in_this_method": false}, "notes_on_the_results": {"notes": ["By Löwdin's projections, O3's p orbital along the axis of Vzz holds 1.43 electrons, and the two across it 1.74 each on average; O4's p orbital along the axis of Vzz holds 1.49 electrons, and the two across it 1.73 each on average; O5's p orbital along the axis of Vzz holds 1.45 electrons, and the two across it 1.73 each on average. These counts move charge from anions to cations, so they compare only between sites with like neighbours, and to about 0.03 electron. In our tests such counts followed large changes of a gradient, but not always those of about 10%.", "At Ba1, Ba2, Ba3, Rh1, Rh2 and Ru, a coarser mesh of k-points may change the gradient by up to a quarter, or by 0.04 × 10²¹ V/m² where it is small.", "The remaining notes are on the crystal's structure and ground state.", "The magnetic order is undecided, since the lowest states are too close to rank with confidence."]}, "run_times": {"this_property": ["r²SCAN single point with electric field gradients, 2 runs (28 atoms, spin-polarised): 54 s (128 k-points) and 74 s (243 k-points) on 16 vCPUs (Intel Xeon).", "r²SCAN single point (28 atoms, 200 k-points, spin-polarised): 55 s on 16 vCPUs (AMD EPYC).", "Together these used 49 vCPU-minutes."]}}